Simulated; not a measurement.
{"formula": "CeVAsO", "space_group": "P4/nmm", "property": "Bader charges", "method": {"name": "r²SCAN, with Bader's analysis of the density", "program": "our DFT code", "known_error": "In our tests on over 100 crystals, our DFT code's and VASP's mean charges of an element differed by 0.01 e in the median, and by about 0.3 e at most, in perchlorates, where our DFT code's match a calculation with all the electrons."}, "notes": ["A Bader charge is not an oxidation state: in a salt it's usually smaller, and in an alloy it also counts how the atoms share the space.", "Our own script averages the atoms' charges, and gives any maximum of the density on a bond between two like atoms of a non-metal or metalloid to those atoms.", "Electrons between the atoms, as in an electride, count as an atom's unless the density has a maximum there.", "The remaining notes are on the crystal's structure and ground state.", "r²SCAN leaves the 4f electron of trivalent Ce at the Fermi level, which can make an insulator a metal. A partly filled 4f shell has several states in r²SCAN, and a calculation can end in one that is up to 0.1 eV per atom above the lowest.", "r²SCAN can give a metal moments that are too large, or that the real one lacks, and can choose the wrong order."], "caution": "The crystal's structure or ground state is in some doubt; see the notes after the results.", "values": {"mean_charges_e": {"Ce": 2.01, "V": 0.81, "As": -1.53, "O": -1.28}, "mean_basin_volumes_Å3": {"Ce": 17.7, "V": 12.9, "As": 26.0, "O": 11.9}}, "structure": {"origin_choice": 2, "cell": {"a": 3.879, "c": 9.093}, "sites": [["Ce", "2c", 0.25, 0.25, 0.3598], ["V", "2a", 0.75, 0.25, 0], ["As", "2c", 0.25, 0.25, 0.8221], ["O", "2b", 0.75, 0.25, 0.5]], "relaxed_in": "r²SCAN", "starting_structure": "a calculated one from the Open Quantum Materials Database"}, "ground_state": {"method": "r²SCAN", "program": "our DFT code", "energy_above_hull_meV_per_atom": 0, "magnetic_order": "ferrimagnetic"}, "notes_on_the_results": {"notes": ["The remaining notes are on the crystal's structure and ground state.", "In its magnetic order, a distortion strains the crystal by up to 0.3%, which is averaged out in the structure that is given."]}, "run_times": {"this_property": ["Our DFT code, r²SCAN single point with Bader charges (32 atoms, 256 k-points, spin-polarised): 17 min on 16 vCPUs (Intel Xeon)."]}}